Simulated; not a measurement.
{"fragment": "BC", "formula": "BC", "face": "θ-CuAl₂(001)", "about": "Part of a survey of atoms and small clusters of C, B, Si and P, some with N or O, which a precursor or co-reactant might leave in the thermal atomic layer deposition of CuAl2 on itself. The slab was cut from the crystal at rev-vdW-DF2's lattice (a = 6.044, c = 4.870 Å), and is 7.1 Å thick, with its lowest 55% of atoms held and Al outermost. In rev-vdW-DF2 it had the lowest surface energy of 29 endings of 9 low-index faces that aren't polar, each in its smallest cell, at chemical potentials midway between those of the film's equilibria with its two neighbouring solids. In rev-vdW-DF2's tests of this slab with Cl, CO and an adatom, a finer k-mesh than the energies' moved an energy of adsorption by up to 0.07 eV (5.8%), a wider cell (where the site was the same) by 0.02 eV (1.8%), and more held layers by 0.10 eV (8.0%), where the percentages are of those energies' mean size. The film is taken to be this form of the crystal, though it may grow in another, or be amorphous.", "method": "Plane-wave PAW DFT. rev-vdW-DF2 made the structures and vibrations, from starts that learned potentials proposed, and r²SCAN+rVV10, optB88-vdW and RPBE are single points on those structures. optB88-vdW is close kin to rev-vdW-DF2, so their agreement shows little, and RPBE has no dispersion, so it binds large fragments too weakly. A star marks what is adsorbed. Each fragment is alone in its cell on a clean face, where a film that grows is crowded and rough. Energies are electronic, with no zero-point energy unless they say so. The slab is Al64Cu24, with its lowest 48 atoms held, in a cell of 1.46 nm² by 22.5 Å, with a dipole correction. Its k-mesh is 3×3 for structures and 3×3 for energies, which are extrapolated from a Gaussian smearing of 0.2 eV. Each energy had a search for lower electronic states. rev-vdW-DF2's also tested for a magnet, and the other methods have spin only where it found one. Free molecules and solids were relaxed in rev-vdW-DF2 too, in cells and meshes of their own, and each method has one cutoff for them and the slab. Atoms count as bonded within 1.22 times the sum of their covalent radii plus 0.1 Å, and hollows of different stacking aren't told apart. Wavenumbers are with the slab held still, so by the reduced mass the stretch of a bond to one of its atoms is too low, by up to about half where that atom is much the lighter.", "search": "The learned potential PET-MAD relaxed 40 starts, which were made by docking it at random sites. It then tried 16 changes to the lowest. Another learned potential relaxed 48 more starts. DFT relaxed 3 of the proposed structures.", "known_errors": ["Against 9 binding energies of H, O and small molecules on Ru, Rh and Ir, derived from measurements, the mean absolute error was 0.33 eV (29% of the mean size) in rev-vdW-DF2, 0.49 (43%) in r²SCAN+rVV10, 0.33 (29%) in optB88-vdW and 0.29 (25%) in RPBE. In rev-vdW-DF2, all of them were too strong. RPBE's error is mostly that of NH₃ and two alkanes, which it binds too weakly or not at all. In rev-vdW-DF2, 7 differences between them of over 0.2 eV (0.61 on average) were 25% off, and 100% had the right sign. So rev-vdW-DF2 missed our pass mark (0.2 eV and 25%, with differences under 50% off and 85% right in sign). Trends between faces are barely tested. No measured case had a halogen, a precursor or a large ligand, or was on Mo or a compound.", "No measured case had B, Si, P, a bare cluster or a C–C scission, and the error in an energy of formation grows with each atom.", "A random 75 early fragments were searched again, about three times as hard and from another seed. In rev-vdW-DF2 that found a state over 0.1 eV lower (3% of a mean formation energy) in 6 of them, by at most 0.8 eV. The larger ones among them had had about 50 to 65 starts on PET-MAD, where later ones have 112."], "formation_energy_eV": {"reaction": "BH3(g) + CH4(g) → BC* + 3.5 H2(g)", "rev-vdW-DF2": 0.98, "r²SCAN+rVV10": 1.12, "optB88-vdW": 0.92, "RPBE": 1.31, "range": "0.39 eV, 36% of their mean size (0.20 eV without RPBE)", "signs": "agree"}, "in_rev-vdW-DF2": {"bonded": "B to 3 Al; C to 3 Al", "bonds_to_the_slab_Å": {"B1–Al(s)": [2.14, 2.28, 2.28], "C2–Al(s)": [2.02, 2.1, 2.1]}, "own_bonds_Å": {"B1–C2": 1.42}, "bader_charge_e": -2.59, "bader_charges_e": {"B1": 0.15, "C2": -2.74}, "work_function_eV": {"clean": 4.06, "with_it": 4.23}, "largest_move_of_a_slab_atom_Å": 0.66, "wavenumbers_cm-1": "341 374 381 411 457 1356", "poses_and_their_eV_above_it_on_the_structures_mesh": [["B to 3 Al; C to 3 Al", 0.0], ["B to 2 Al and 1 Cu; C to 2 Al and 1 Cu", 0.42]], "structure_Å": "B1 0.00 0.00 1.52; C2 -0.99 0.99 1.31; Al(s) -1.66 -0.55 0.05; Al(s) 0.55 1.65 0.05; Al(s) 1.30 -1.30 0.42; Al(s) -2.26 2.26 0.39"}, "run_times": ["a search for a fragment's poses with the learned potential PET-MAD (90 atoms): 129 s on 16 vCPUs (AMD EPYC).", "relaxations with a learned potential, and not DFT (90 atoms): 3 s on one shared H100.", "rev-vdW-DF2 relaxation of a slab, 4 runs (88 to 90 atoms): 45 to 227 s each on 16 vCPUs (AMD EPYC).", "rev-vdW-DF2 single point on a slab, with a search for lower electronic states, 3 runs (88 to 90 atoms): 23 to 221 s each on 16 vCPUs (AMD EPYC).", "r²SCAN+rVV10 single point on a slab, with a search for lower electronic states, 2 runs (88 to 90 atoms): 96 to 443 s each on 16 vCPUs (AMD EPYC, Intel Xeon).", "optB88-vdW single point on a slab, with a search for lower electronic states, 2 runs (88 to 90 atoms): 29 to 49 s each on 16 vCPUs (AMD EPYC).", "RPBE single point on a slab, with a search for lower electronic states, 2 runs (88 to 90 atoms): 28 to 41 s each on 16 vCPUs (AMD EPYC).", "rev-vdW-DF2 force constants of an adsorbate by finite differences in the DFT code (90 atoms): 821 s on 16 vCPUs (Intel Xeon)."]}